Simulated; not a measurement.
{"formula": "CaTa4O11", "space_group": "P6_322", "property": "relaxed structure and formation energy", "method": {"name": "r²SCAN", "program": "dft", "known_error": "On oxides and halides in our tests, it missed measured formation enthalpies by 0.07 eV per atom and volumes by 1% on average. Its competing phases and elements may have used one too. Put on one zero, their energies agreed within 0.13 meV per atom in nine of ten, but about one magnetic run in fifty ended in another state."}, "notes": ["A learned potential took the relaxation's first steps, and DFT finished it. No distortion of lower symmetry was looked for, except any that an order of spins or orbitals brings, so the crystal may be unstable against one.", "The values with spin–orbit coupling rest on a further run, with no atom moved. All the others leave it out.", "The hull is built from a list of measured and predicted phases of these elements, in the same method. Most of those were relaxed by a learned potential and then loosely by DFT, which in a few left the potential's cell as it was.", "In our tests the cohesive energies of 22 transition metals missed by 0.4 eV per atom on average, and a compound carries its elements' errors in proportion.", "A label such as Ta1 counts that element's sites, in the structure's order.", "The formation energy is relative to fcc Ca, bcc Ta and O₂ molecules.", "Our list of phases has no other structure of this formula, so none was compared.", "In a wide-gap oxide of Ti, V, Nb, Ta, Mo or W, the gap in r²SCAN is typically 0 to 15% below the measured edge of absorption, by our tests.", "With spin–orbit coupling a gap in r²SCAN is usually too narrow, so it needn't be nearer the real one than the gap without."], "structure": {"cell": {"a": 6.222, "c": 12.287}, "sites": [["Ca", "2c", "1/3", "2/3", 0.25], ["Ta", "2d", "1/3", "2/3", 0.75], ["Ta", "6g", 0.6414, 0, 0], ["O", "4f", "1/3", "2/3", 0.034], ["O", "6g", 0.2457, 0, 0], ["O", "12i", 0.0545, 0.4343, 0.6557]], "relaxed_in": "r²SCAN", "before_relaxation": {"source": "a measured one from the Crystallography Open Database", "space_group": "P6_322", "cell": {"a": 6.217, "c": 12.271}, "sites": [["Ca", "2c", "1/3", "2/3", 0.25], ["Ta", "2d", "1/3", "2/3", 0.75], ["Ta", "6g", 0.6411, 0, 0], ["O", "4f", "1/3", "2/3", 0.038], ["O", "6g", 0.25, 0, 0], ["O", "12i", 0.059, 0.43, 0.656]]}}, "values": {"formation_energy_eV_per_atom": -3.216, "energy_above_hull_meV_per_atom": 0, "cohesive_energy_eV_per_atom": 7.29, "band_gap_eV": 4.09, "gap_is_direct": false, "least_direct_gap_eV": 4.15, "density_g_per_cm3": 7.58, "volume_Å3_per_atom": 12.87, "magnetic_order": "none", "formation_energy_with_spin_orbit_eV_per_atom": -3.212, "band_gap_with_spin_orbit_eV": 3.88, "least_direct_gap_with_spin_orbit_eV": 4.04, "dimensions_of_bonding": 3, "is_polar": false, "nearest_neighbours_Å": {"Ta–O": 1.96, "Ca–O": 2.46}, "neighbours": {"Ca": "8 O (6 at 2.46 and 2 at 2.65 Å)", "Ta1": "6 O at 1.98 Å [TaO₆ octahedron, angles 82 to 102°]", "Ta2": "7 O (6 at 1.96 to 2.04 and 1 at 2.46 Å) [TaO₇ pentagonal bipyramid]", "O1": "3 Ta at 2.04 Å and 1 Ca at 2.65 Å", "O2": "3 Ta (2 at 1.98 and 1 at 2.46 Å, the nearest two 156° apart)", "O3": "2 Ta at 1.96 and 1.98 Å (137° apart) and 1 Ca at 2.46 Å"}, "shortest_distances_of_other_pairs_Å": {"Ta–Ta": 3.46, "Ca–Ta": 3.59}, "lowest_mixture_of_other_formulas": [{"formula": "CaTa2O6", "space_group": "Pnma", "share_of_atoms": 0.562, "formation_energy_eV_per_atom": -3.29, "structure_is_from": "the Materials Project"}, {"formula": "Ta2O5", "space_group": "C2/c", "share_of_atoms": 0.438, "formation_energy_eV_per_atom": -3.09, "structure_is_by_analogy": true}], "energy_above_that_mixture_meV_per_atom": -13}, "measured": ["Measured at an unlisted temperature: a = 6.217 Å and c = 12.271 Å (Isobe et al., Acta Crystallographica B 31, 908, 1975; COD 2106525). The relaxed volume is 0.3% larger. In the measured cell, the relaxed fractional coordinates put every atom within 0.05 Å of its measured place.", "Measured: band gap 4.5 eV (optical transmission).", "Measured: band gap 4.4 eV (powder).", "Measured: density 7.54 g/cm³ (calciotantite).", "Measured: volume 12.84 Å³/atom (diffraction).", "Measured: volume 12.81 Å³/atom (diffraction)."], "notes_on_the_results": {"notes": ["Through its 8 O, Ca shares edges with 9 Ta. Through its 6 O, Ta1 shares edges with 3 Ca, and corners with 6 Ta (Ta–O–Ta 137°). Through its 7 O, Ta2 shares edges with 2 Ca and 4 Ta, and corners with 4 Ta.", "The relaxed crystal is itself among the listed phases, one from the Materials Project, and the Materials Project or the COD lists a sample in its space group.", "No moments survive from a start with parallel spins.", "The band gap is indirect, from A to a point near k = (0.32, 0.32, 0.2). The least direct gap lies at a point near k = (0, 0, 0.25). Here k is in the reciprocal axes of the conventional cell."]}, "run_times": {"relaxation_and_ground_state": ["The learned potential PET-MAD, first guess at the structure, which DFT may not use (32 atoms): 18 s on 4 vCPUs (AMD EPYC).", "r²SCAN single point, 3 runs (32 atoms): from 19 s (32 k-points) to 36 s (108 k-points) on 4 vCPUs (AMD EPYC), summing to 75 s.", "r²SCAN relaxation (32 atoms, 32 k-points, 5 steps): 9 s on 16 vCPUs (AMD EPYC).", "r²SCAN single point with band energies, 2 runs (32 atoms, 32 k-points): 15 s (bands at 21 k-points) and 16 s (bands at 41 k-points) on 16 vCPUs (AMD EPYC).", "r²SCAN single point with band energies (32 atoms, 32 k-points, bands at 12 k-points): 31 s on 4 vCPUs (AMD EPYC).", "r²SCAN+SOC single point with band energies, 2 runs (32 atoms, 32 k-points): 31 s (bands at 9 k-points) and 78 s (with a search for the band edges over many further k-points) on 16 vCPUs.", "Together these used 48 vCPU-minutes."]}}